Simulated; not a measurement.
{"formula": "Sc4C2Sb", "space_group": "Cmcm", "property": "orbital make-up of the electronic states", "method": {"name": "r²SCAN, with Löwdin's projections of the states", "program": "our DFT code", "known_error": "In our tests on 61 crystals, our DFT code and VASP agreed within 0.05 eV on a centre and 1 point on a share nine times in ten, but another choice of orbitals often changes a share by 10 to 60% of itself, and typically moves a centre by 0.1 eV, or by 0.3 for an early metal's d and 0.7 for a metal's p."}, "notes": ["Our DFT code projects the states on free atoms' orbitals, made orthogonal by Löwdin's method, and our own script averages over energy, so counts and shares are approximate.", "A shell's centre is the mean energy of the middle 80% of its filled states, over all its element's atoms, and its marks are the means around their 10% and 90% points. Its count includes its share of the bonds, so a formally empty shell has one too.", "Energies are from the Fermi level, and states are counted down to −17 eV. A shell may have gaps between its marks, so its centre is a mean and needn't be a level. Weight in a distant band can pull a mark far out, and the centre too.", "Densities of states are of both spins, and are converged to about 5%, except beside narrow peaks and in dips. Those at the Fermi level are averaged over about 0.1 eV, so beside a steep edge they take in its tail.", "The rest of the states lies in shells that aren't named, such as most elements' outer s, or in no orbital, as between the atoms. Most metals' empty p shells aren't projected on, so their neighbours' counts and shares take in part of that weight.", "The d shell of Sc is wide enough to take in part of the neighbours' states, so its weight in the filled states and at the Fermi level can be too high.", "These states are calculated without spin–orbit coupling, which would split Sb 5p.", "The remaining notes are on the crystal's structure and ground state.", "r²SCAN can give a metal moments that are too large, or that the real one lacks, and can choose the wrong order."], "values": {"filled_shells": {"Sc 3d": {"electrons_per_atom": 1.8, "centre_eV": null, "lower_mark_eV": null, "upper_mark_eV": -0.8}, "C 2p": {"electrons_per_atom": 3.5, "centre_eV": -2.03, "lower_mark_eV": -3.5, "upper_mark_eV": -1.2}, "Sb 5s": {"electrons_per_atom": 1.6, "centre_eV": -9.95, "lower_mark_eV": -10.9, "upper_mark_eV": -7.7}, "Sb 5p": {"electrons_per_atom": 4.0, "centre_eV": -3.18, "lower_mark_eV": -4.6, "upper_mark_eV": -1.4}}, "states_at_the_fermi_level_per_eV_per_atom": 0.32, "mean_states_per_eV_per_atom_in_ranges_from_the_fermi_level": {"−1.5 to 0 eV": 0.44, "−0.3 to 0 eV": 0.16, "0 to 0.3 eV": 0.38, "0 to 1.5 eV": 0.48}, "shares_at_the_fermi_level_percent": {"Sc 3d": 81, "Sb 5p": 10, "C 2p": 4, "the rest": 5}, "states_at_the_fermi_level_per_eV_per_atom_of_its_element": {"Sc 3d": 0.45, "C 2p": 0.04, "Sb 5s": 0.003, "Sb 5p": 0.23}}, "structure": {"cell": {"a": 3.507, "b": 11.481, "c": 11.977}, "sites": [["Sc", "4a", 0, 0, 0], ["Sc", "4c", 0, 0.411, 0.25], ["Sc", "8f", 0, 0.2576, 0.5997], ["C", "8f", 0, 0.365, 0.0583], ["Sb", "4c", 0, 0.1097, 0.25]], "relaxed_in": "r²SCAN", "starting_structure": "a calculated one from the Alexandria database"}, "ground_state": {"method": "r²SCAN", "program": "our DFT code", "energy_above_hull_meV_per_atom": 31, "magnetic_order": "antiferromagnetic"}, "notes_on_the_results": {"notes": ["Part of Sc 3d lies far down, among the s bands, which pull its lower mark down to −7.2 eV, and can pull its centre too, which comes out at −2.29 eV, so neither is given as a value.", "Within 1.5 eV of the Fermi level the density of states, per eV and atom and averaged over about 0.1 eV, is highest (1.26) at −1.45 eV. It stays above half of that from −2.43 to −1.18 eV, which reaches beyond those 1.5 eV. Within 1.5 eV of the Fermi level it is lowest (0.086) at −0.30 eV."]}, "run_times": {"this_property": ["Our DFT code, r²SCAN single point with density of states (28 atoms, 90 k-points, 684-point k-mesh for the density of states, spin-polarised): 3.9 min on 16 vCPUs (AMD EPYC)."]}}